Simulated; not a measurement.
{"material": "amorphous Hf₀.₉Be₀.₁O₁.₉ on monolayer MoSe₂", "family": "amorphous insulators on monolayer channels", "design": {"channel": "MoSe2", "host": "Hf", "guest": "Be", "share": 0.1, "nitrogen": 0}, "what": "one periodic stack of amorphous Hf₀.₉Be₀.₁O₁.₉ and monolayer MoSe₂, with two interfaces", "formula": "Be4Hf37Mo12H8O82Se24", "method": "A stack is periodic, with one perfect trigonal prismatic sheet of 12 formula units between the two faces of a film of the insulator. The film was melted and quenched alone by the learned potential PET-MAD, with every mass set to 25 u, and four hydrogens on each face, which extra anions balance (two H₂O in an oxide). Restraints kept it within 21 Å, the anions apart, and each hydrogen on an anion near its face. That potential, with D3's dispersion, laid the sheet on the film and set the stack's height. Then r²SCAN+rVV10 relaxed its atoms for up to about eight steps at Γ, and r²SCAN at one other k-point lined up the sheet and the film's middle by the potentials at their atoms. The insulator's edges are medians over 6 cells of the glass alone, which PET-MAD quenched and r²SCAN relaxed. They are from PBE0 with 1/ε∞ of exact exchange, in one snapshot of PET-MAD's zero-point and 300 K vibrations. The sheet is cut from the 2H crystal, as r²SCAN+rVV10 relaxes that. Its edges are the free sheet's in HSE06, each moved as spin–orbit coupling moves r²SCAN's. The code is our DFT code, but for the crystal, the spin–orbit shifts and the glass's ε∞, which are VASP's.", "check_against_measurements": {"summary": "This method failed its check, against 20 barriers for holes by photoemission on MoS₂ and WS₂ of one or more layers. A change of insulator was 1.31 eV off (root mean square), where 0.5 was allowed and predicting no change gives 1.28. The values were 1.0 eV off, and the worst, one each of TiO₂ and ZnO, 2.5 eV. Three changes of channel on silica were 0.95 eV off, against 0.57. Six conduction edges by internal photoemission were from 0.4 eV too low to 1.4 eV too high. These figures are from before hydrogen was tethered to the anions in the melt. The channel's gap, which the barrier for electrons subtracts, is unchecked, as are the density, the permittivity and the bonds.", "properties": {}}, "caveats": ["The barriers rest on the dipoles of the film's faces, which the potential and the assumed amount of hydrogen set, and the standard errors leave that out. The potential feels no long-range field, and nothing keeps a film unpolarised. So a stack's barriers are for the film's middle, between faces whose own can differ by 2 eV. An insulator that is grown on a sheet may meet it quite differently, and its screening of the sheet's gap isn't included.", "A stack has a gap if r²SCAN gives it over 0.3 eV at its one k-point. The others are averaged in, and the mean is unsound if they are the majority.", "By our own rule, a cell is partly crystallised if its cations' strongest Bragg peak is over half a perfect crystal's. Glassy ones have 0.15 to 0.4 of it, and some lie between.", "The hybrid's gaps of these glasses can miss those of real films by about 2 eV either way. Silica's is 9.9 eV against a measured 8.9 (Afanas'ev and Stesmans, 2000).", "The quick quench leaves defects in some films, such as molecules of water, or silicon with under four anions."], "this_stack": {"electron_barrier_ev": 1.581, "hole_barrier_ev": 2.713, "r2scan_gap_at_one_k_point_ev": 1.985}, "mean_of_all_stacks": {"electron_barrier_ev": 1.829, "hole_barrier_ev": 2.462, "percent_with_a_gap": 100.0}, "partly_crystallised": false, "strongest_bragg_peak_of_the_cations": 0.399, "closest_pair_across_without_hydrogen": {"atoms": "Se–O", "angstrom": 2.87}, "hydrogens_on_no_anion": 0, "oxygens_with_two_or_more_hydrogens": 0, "quench_ps": 14.1, "structure_from_learned_potential": {"lattice_angstrom": [[11.46, 0.0, 0.0], [-5.73, 9.924, 0.0], [0.0, 0.0, 23.172]], "sites_fractional": [["Mo", 0.1727, 0.6706, 0.0734], ["Se", 0.8394, 0.3356, 0.0009], ["Se", 0.8372, 0.335, 0.1436], ["Mo", 0.338, 0.0023, 0.0727], ["Se", 0.0063, 0.6717, 0.0021], ["Se", 0.0049, 0.6693, 0.1441], ["Mo", 0.1724, 0.1698, 0.0742], ["Se", 0.8396, 0.837, 0.0017], ["Se", 0.8373, 0.8352, 0.1449], ["Mo", 0.3409, 0.5037, 0.0739], ["Se", 0.0055, 0.1697, 0.0029], ["Se", 0.0045, 0.1694, 0.1452], ["Mo", 0.5058, 0.8358, 0.0729], ["Se", 0.1737, 0.5024, 0.0037], ["Se", 0.1721, 0.5034, 0.145], ["Mo", 0.5049, 0.3358, 0.0723], ["Se", 0.1713, 0.0037, 0.002], ["Se", 0.1727, 0.0029, 0.1451], ["Mo", 0.6724, 0.6697, 0.0725], ["Se", 0.3375, 0.3359, 0.0019], ["Se", 0.3409, 0.3376, 0.1452], ["Mo", 0.8381, 0.0022, 0.0736], ["Se", 0.5055, 0.669, 0.0015], ["Se", 0.5078, 0.671, 0.1443], ["Mo", 0.6715, 0.1687, 0.0723], ["Se", 0.3384, 0.8355, 0.0015], ["Se", 0.3394, 0.8367, 0.1444], ["Mo", 0.8392, 0.5025, 0.0722], ["Se", 0.5045, 0.1686, 0.0009], ["Se", 0.5046, 0.1692, 0.143], ["Mo", 0.0052, 0.8371, 0.0737], ["Se", 0.6723, 0.5026, 0.0007], ["Se", 0.6728, 0.5021, 0.1425], ["Mo", 0.0045, 0.3354, 0.0736], ["Se", 0.6724, 0.0019, 0.0013], ["Se", 0.6711, 0.0035, 0.1443], ["Hf", 0.0569, 0.0653, 0.7901], ["O", 0.348, 0.4573, 0.5463], ["O", 0.2009, 0.0274, 0.7618], ["O", 0.8937, 0.8803, 0.8077], ["O", 0.9265, 0.0654, 0.7291], ["Hf", 0.7924, 0.9631, 0.3578], ["O", 0.0518, 0.118, 0.8707], ["O", 0.6192, 0.2375, 0.5398], ["O", 0.4652, 0.3208, 0.4649], ["O", 0.6334, 0.1762, 0.7511], ["Hf", 0.7976, 0.2651, 0.4147], ["Hf", 0.5398, 0.5424, 0.577], ["O", 0.354, 0.472, 0.7278], ["Hf", 0.2347, 0.0501, 0.6172], ["O", 0.2477, 0.8957, 0.655], ["Hf", 0.7173, 0.8725, 0.7686], ["O", 0.6606, 0.9831, 0.7046], ["O", 0.9328, 0.4284, 0.377], ["Hf", 0.9489, 0.6056, 0.3977], ["Hf", 0.8777, 0.538, 0.5427], ["Hf", 0.9759, 0.1183, 0.6382], ["O", 0.0526, 0.5492, 0.8887], ["Hf", 0.1655, 0.4459, 0.5722], ["O", 0.5804, 0.586, 0.4884], ["O", 0.4327, 0.6326, 0.2837], ["Hf", 0.7913, 0.7949, 0.4945], ["O", 0.972, 0.4326, 0.5759], ["O", 0.8236, 0.5132, 0.8092], ["O", 0.0196, 0.6133, 0.4804], ["O", 0.8381, 0.2046, 0.4955], ["O", 0.1792, 0.5088, 0.656], ["Hf", 0.6585, 0.3661, 0.2903], ["O", 0.2025, 0.2651, 0.7787], ["O", 0.0196, 0.9532, 0.6206], ["O", 0.9397, 0.0889, 0.2943], ["O", 0.3752, 0.0186, 0.2975], ["O", 0.7448, 0.5763, 0.7089], ["O", 0.2263, 0.3364, 0.3106], ["Hf", 0.4237, 0.1356, 0.4923], ["Hf", 0.109, 0.1696, 0.3528], ["O", 0.5229, 0.3832, 0.7609], ["O", 0.3442, 0.8213, 0.4835], ["Hf", 0.0251, 0.5151, 0.8062], ["O", 0.7457, 0.801, 0.6872], ["O", 0.6355, 0.2488, 0.3651], ["Hf", 0.3167, 0.6508, 0.7174], ["Be", 0.721, 0.6325, 0.3157], ["Hf", 0.2068, 0.6327, 0.4621], ["O", 0.9384, 0.6091, 0.6284], ["O", 0.5547, 0.0505, 0.4755], ["Be", 0.3425, 0.1362, 0.2969], ["Hf", 0.5119, 0.8681, 0.4375], ["Hf", 0.1722, 0.8432, 0.7369], ["O", 0.424, 0.8132, 0.653], ["O", 0.1888, 0.1876, 0.659], ["O", 0.9363, 0.2589, 0.6715], ["O", 0.9667, 0.9728, 0.384], ["O", 0.7876, 0.0284, 0.6007], ["Be", 0.9326, 0.8415, 0.3532], ["O", 0.6461, 0.1968, 0.2571], ["Hf", 0.6401, 0.4819, 0.434], ["Hf", 0.4937, 0.0107, 0.7023], ["O", 0.7341, 0.355, 0.6614], ["Hf", 0.8795, 0.7542, 0.6346], ["O", 0.1519, 0.4323, 0.4812], ["Hf", 0.8215, 0.1771, 0.7507], ["Hf", 0.6224, 0.8467, 0.633], ["O", 0.3525, 0.8532, 0.7527], ["O", 0.4904, 0.4094, 0.6508], ["O", 0.4786, 0.4778, 0.3835], ["O", 0.2084, 0.5252, 0.7891], ["Hf", 0.4241, 0.4561, 0.3014], ["O", 0.8354, 0.475, 0.2515], ["O", 0.6371, 0.9222, 0.2932], ["O", 0.548, 0.88, 0.5527], ["Hf", 0.0065, 0.1805, 0.4809], ["O", 0.9808, 0.7899, 0.7137], ["O", 0.6864, 0.8532, 0.4334], ["Hf", 0.5623, 0.5801, 0.7199], ["Hf", 0.9753, 0.4664, 0.6638], ["O", 0.381, 0.6337, 0.4371], ["O", 0.7048, 0.7493, 0.5783], ["O", 0.4468, 0.2842, 0.2848], ["O", 0.6186, 0.5338, 0.2725], ["O", 0.4221, 0.888, 0.3695], ["Be", 0.2415, 0.4136, 0.7756], ["Hf", 0.566, 0.0576, 0.3164], ["O", 0.1906, 0.2497, 0.435], ["O", 0.0646, 0.2383, 0.5676], ["O", 0.5121, 0.7301, 0.7468], ["O", 0.6882, 0.061, 0.383], ["O", 0.889, 0.39, 0.7435], ["O", 0.7475, 0.5282, 0.3552], ["O", 0.3011, 0.0256, 0.4292], ["O", 0.7731, 0.4225, 0.4617], ["Hf", 0.352, 0.4448, 0.4565], ["Hf", 0.5644, 0.284, 0.6143], ["Hf", 0.6982, 0.3844, 0.7449], ["O", 0.9257, 0.9902, 0.5007], ["Hf", 0.8539, 0.6927, 0.781], ["Hf", 0.2409, 0.9065, 0.3638], ["O", 0.6759, 0.4778, 0.5712], ["O", 0.8223, 0.6756, 0.4412], ["O", 0.938, 0.1802, 0.3993], ["Hf", 0.6744, 0.095, 0.5475], ["O", 0.6705, 0.6735, 0.7942], ["O", 0.5015, 0.6375, 0.642], ["O", 0.107, 0.6319, 0.7255], ["O", 0.3782, 0.206, 0.5692], ["O", 0.0599, 0.7386, 0.8157], ["O", 0.9579, 0.2993, 0.8178], ["O", 0.4115, 0.1528, 0.6807], ["O", 0.9008, 0.7282, 0.5477], ["O", 0.2873, 0.9693, 0.5483], ["O", 0.0267, 0.7849, 0.3499], ["O", 0.548, 0.0729, 0.6197], ["O", 0.7873, 0.7833, 0.3278], ["Hf", 0.3503, 0.8409, 0.5733], ["O", 0.2294, 0.6462, 0.5565], ["O", 0.1631, 0.6979, 0.3892], ["Hf", 0.3414, 0.2764, 0.7169], ["O", 0.7504, 0.0319, 0.8114], ["O", 0.2052, 0.0729, 0.3279], ["H", 0.8801, 0.5686, 0.2412], ["H", 0.929, 0.1327, 0.2611], ["H", 0.5788, 0.8289, 0.2808], ["H", 0.358, 0.6436, 0.295], ["H", 0.9784, 0.2567, 0.8492], ["H", 0.0996, 0.5265, 0.917], ["H", 0.9795, 0.0521, 0.8942], ["H", 0.0824, 0.7584, 0.856]]}, "structure_after_r2scan": {"lattice_angstrom": [[11.46, 0.0, 0.0], [-5.73, 9.924, 0.0], [0.0, 0.0, 23.172]], "sites_fractional": [["Mo", 0.2365, 0.7469, 0.0743], ["Se", 0.9002, 0.4095, 0.0021], ["Se", 0.9042, 0.4112, 0.1447], ["Mo", 0.4025, 0.0801, 0.0747], ["Se", 0.07, 0.7464, 0.0022], ["Se", 0.0682, 0.7447, 0.1458], ["Mo", 0.2357, 0.2458, 0.0744], ["Se", 0.9036, 0.913, 0.0021], ["Se", 0.9022, 0.9123, 0.1456], ["Mo", 0.4038, 0.58, 0.0743], ["Se", 0.0702, 0.2462, 0.002], ["Se", 0.0687, 0.246, 0.1459], ["Mo", 0.5702, 0.9123, 0.0744], ["Se", 0.2379, 0.5807, 0.0031], ["Se", 0.2358, 0.5791, 0.1456], ["Mo", 0.5696, 0.4141, 0.0736], ["Se", 0.2365, 0.0796, 0.0026], ["Se", 0.2352, 0.079, 0.1465], ["Mo", 0.7363, 0.7462, 0.0733], ["Se", 0.402, 0.4126, 0.0025], ["Se", 0.4027, 0.4132, 0.1463], ["Mo", 0.9031, 0.0796, 0.0737], ["Se", 0.5695, 0.7463, 0.0021], ["Se", 0.5708, 0.7455, 0.1461], ["Mo", 0.7355, 0.2451, 0.0743], ["Se", 0.4035, 0.9138, 0.0029], ["Se", 0.4037, 0.9131, 0.1464], ["Mo", 0.9029, 0.5781, 0.0732], ["Se", 0.5688, 0.2459, 0.0024], ["Se", 0.5698, 0.2488, 0.1452], ["Mo", 0.0696, 0.9127, 0.0741], ["Se", 0.7364, 0.5794, 0.0013], ["Se", 0.7378, 0.5808, 0.1446], ["Mo", 0.0695, 0.4118, 0.0733], ["Se", 0.7357, 0.0789, 0.0023], ["Se", 0.737, 0.0795, 0.1461], ["Hf", 0.0388, 0.0455, 0.7907], ["O", 0.3301, 0.4369, 0.5458], ["O", 0.1818, 0.0064, 0.7615], ["O", 0.8763, 0.8595, 0.8062], ["O", 0.911, 0.0462, 0.7285], ["Hf", 0.7722, 0.9383, 0.3568], ["O", 0.031, 0.0942, 0.8716], ["O", 0.6054, 0.2194, 0.5402], ["O", 0.4475, 0.3015, 0.4649], ["O", 0.6169, 0.1557, 0.7509], ["Hf", 0.7775, 0.2407, 0.4149], ["Hf", 0.5207, 0.5209, 0.5771], ["O", 0.337, 0.4506, 0.7277], ["Hf", 0.2169, 0.0287, 0.6163], ["O", 0.2272, 0.8739, 0.6545], ["Hf", 0.6997, 0.8512, 0.7684], ["O", 0.6427, 0.961, 0.7047], ["O", 0.912, 0.4044, 0.3774], ["Hf", 0.9297, 0.5822, 0.3978], ["Hf", 0.8585, 0.5142, 0.5425], ["Hf", 0.9597, 0.0975, 0.6379], ["O", 0.0517, 0.5379, 0.8878], ["Hf", 0.1474, 0.4247, 0.5712], ["O", 0.5638, 0.5663, 0.4886], ["O", 0.4138, 0.6078, 0.2782], ["Hf", 0.7735, 0.7726, 0.4942], ["O", 0.9532, 0.4101, 0.576], ["O", 0.8079, 0.4926, 0.8093], ["O", 0.001, 0.5903, 0.4806], ["O", 0.8205, 0.1836, 0.4957], ["O", 0.163, 0.4875, 0.6553], ["Hf", 0.6394, 0.3413, 0.2902], ["O", 0.184, 0.2445, 0.7784], ["O", 0.0011, 0.931, 0.6205], ["O", 0.9193, 0.0702, 0.2945], ["O", 0.3557, 0.9968, 0.298], ["O", 0.7271, 0.5542, 0.7093], ["O", 0.2095, 0.3143, 0.3095], ["Hf", 0.4079, 0.1162, 0.4918], ["Hf", 0.0905, 0.1497, 0.3522], ["O", 0.5052, 0.3607, 0.7601], ["O", 0.3274, 0.8013, 0.4834], ["Hf", 0.0095, 0.4958, 0.8067], ["O", 0.7284, 0.7799, 0.6872], ["O", 0.6152, 0.2237, 0.3655], ["Hf", 0.3, 0.63, 0.7164], ["Be", 0.7051, 0.6085, 0.3141], ["Hf", 0.1896, 0.6133, 0.4619], ["O", 0.9199, 0.587, 0.6284], ["O", 0.5382, 0.0314, 0.4757], ["Be", 0.3227, 0.1137, 0.297], ["Hf", 0.4948, 0.8472, 0.4371], ["Hf", 0.1539, 0.8223, 0.7364], ["O", 0.407, 0.7926, 0.6522], ["O", 0.1725, 0.1676, 0.6582], ["O", 0.9184, 0.2377, 0.6713], ["O", 0.9475, 0.9512, 0.3828], ["O", 0.7709, 0.0076, 0.6012], ["Be", 0.9136, 0.8193, 0.3525], ["O", 0.63, 0.173, 0.2582], ["Hf", 0.6216, 0.4627, 0.4333], ["Hf", 0.4773, 0.9907, 0.702], ["O", 0.7146, 0.333, 0.6618], ["Hf", 0.8603, 0.7314, 0.6341], ["O", 0.1345, 0.4124, 0.4809], ["Hf", 0.8051, 0.1575, 0.7505], ["Hf", 0.6056, 0.8264, 0.6325], ["O", 0.335, 0.8332, 0.7516], ["O", 0.472, 0.3885, 0.6507], ["O", 0.4603, 0.4585, 0.3827], ["O", 0.1901, 0.5035, 0.7877], ["Hf", 0.4069, 0.4338, 0.2995], ["O", 0.8181, 0.4571, 0.2542], ["O", 0.6163, 0.8979, 0.2931], ["O", 0.5322, 0.8603, 0.5523], ["Hf", 0.9879, 0.1587, 0.4805], ["O", 0.9623, 0.7673, 0.7133], ["O", 0.6686, 0.8307, 0.4337], ["Hf", 0.5443, 0.558, 0.7201], ["Hf", 0.959, 0.4465, 0.6637], ["O", 0.3646, 0.6146, 0.4377], ["O", 0.6871, 0.7282, 0.5783], ["O", 0.4284, 0.2609, 0.285], ["O", 0.6015, 0.5092, 0.2714], ["O", 0.4021, 0.8657, 0.3701], ["Be", 0.2246, 0.3932, 0.7749], ["Hf", 0.5455, 0.0332, 0.3164], ["O", 0.1717, 0.229, 0.4346], ["O", 0.0469, 0.2169, 0.5673], ["O", 0.4939, 0.7083, 0.7467], ["O", 0.6679, 0.0351, 0.3834], ["O", 0.8728, 0.3703, 0.7431], ["O", 0.7278, 0.5047, 0.3554], ["O", 0.2835, 0.0039, 0.4299], ["O", 0.7536, 0.4018, 0.4615], ["Hf", 0.3342, 0.4242, 0.4557], ["Hf", 0.5461, 0.2636, 0.6141], ["Hf", 0.6815, 0.3636, 0.7454], ["O", 0.908, 0.9686, 0.5005], ["Hf", 0.8364, 0.672, 0.7811], ["Hf", 0.2213, 0.8851, 0.364], ["O", 0.6574, 0.4571, 0.5721], ["O", 0.8057, 0.6555, 0.4404], ["O", 0.9196, 0.16, 0.3995], ["Hf", 0.6579, 0.0751, 0.5478], ["O", 0.6527, 0.6516, 0.7939], ["O", 0.4836, 0.6168, 0.6423], ["O", 0.09, 0.6118, 0.7251], ["O", 0.3614, 0.1869, 0.5686], ["O", 0.0431, 0.7196, 0.8155], ["O", 0.9378, 0.2804, 0.819], ["O", 0.392, 0.1301, 0.6799], ["O", 0.8816, 0.7045, 0.5474], ["O", 0.2742, 0.9512, 0.5483], ["O", 0.0071, 0.7624, 0.35], ["O", 0.5309, 0.0515, 0.6196], ["O", 0.768, 0.7592, 0.3269], ["Hf", 0.3335, 0.8197, 0.5724], ["O", 0.2112, 0.6253, 0.5564], ["O", 0.1444, 0.6764, 0.3894], ["Hf", 0.3227, 0.2539, 0.7171], ["O", 0.7368, 0.0123, 0.8109], ["O", 0.1858, 0.0512, 0.3284], ["H", 0.8694, 0.5515, 0.2452], ["H", 0.9063, 0.1167, 0.2627], ["H", 0.5603, 0.8061, 0.2784], ["H", 0.3345, 0.6155, 0.2836], ["H", 0.958, 0.2387, 0.851], ["H", 0.1091, 0.5292, 0.9157], ["H", 0.9577, 0.0289, 0.8951], ["H", 0.0677, 0.7407, 0.8557]]}, "definitions": "The barrier for holes is the channel's valence edge less the insulator's, and that for electrons is the insulator's conduction edge less the channel's. By our own rule, the glass's valence edge passes over one filled level for every 20 anions, which in oxides usually puts it 0.2 to 0.7 eV under the highest, and with nitrogen can put it further. Its conduction edge passes over up to as many empty levels that are spread over fewer than ten atoms.", "run_times": ["r²SCAN and HSE06 on the channel in our DFT code, 2 runs (3 to 12 atoms): 10 to 58 s each on 16 vCPUs (AMD EPYC).", "melt, quench and vibrations of the glass with PET-MAD, 6 runs (104 atoms): 2,281 to 2,843 s each on 4 vCPUs (AMD EPYC).", "r²SCAN relaxation of the glass in our DFT code, 6 runs (104 atoms): 133 to 531 s each on 16 vCPUs (AMD EPYC).", "levels of the glass in our DFT code, once with HSE06 and twice with dielectric-dependent PBE0, 6 runs (104 atoms): 481 to 760 s each on 16 vCPUs (AMD EPYC).", "melt and quench of the film with PET-MAD, 16 runs (131 atoms): 1,726 to 3,492 s each on 4 vCPUs (AMD EPYC).", "relaxation of the sheet on the film with PET-MAD and D3, 16 runs (167 atoms): 483 to 1,497 s each on 4 vCPUs (AMD EPYC).", "r²SCAN+rVV10 relaxation of the stack in our DFT code, 16 runs (167 atoms): 100 to 223 s each on 16 vCPUs (AMD EPYC, Intel Xeon)."]}